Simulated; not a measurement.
{"formula": "Mn2Pd2Au3", "space_group": "C2/m", "property": "orbital make-up of the electronic states", "method": {"name": "r²SCAN, with Löwdin's projections of the states", "program": "our DFT code", "known_error": "In our tests on 61 crystals, our DFT code and VASP agreed within 0.05 eV on a centre and 1 point on a share nine times in ten, but another choice of orbitals often changes a share by 10 to 60% of itself, and typically moves a centre by 0.1 eV, or by 0.3 for an early metal's d and 0.7 for a metal's p."}, "notes": ["Our DFT code projects the states on free atoms' orbitals, made orthogonal by Löwdin's method, and our own script averages over energy, so counts and shares are approximate.", "A shell's centre is the mean energy of the middle 80% of its filled states, over all its element's atoms, and its marks are the means around their 10% and 90% points. Its count includes its share of the bonds, so a formally empty shell has one too.", "Energies are from the Fermi level, and states are counted down to −12 eV. A shell may have gaps between its marks, so its centre is a mean and needn't be a level. Weight in a distant band can pull a mark far out, and the centre too.", "Densities of states are of both spins, and are converged to about 5%, except beside narrow peaks and in dips. Those at the Fermi level are averaged over about 0.1 eV, so beside a steep edge they take in its tail.", "These states are calculated without spin–orbit coupling, which would split Au 5d.", "The remaining notes are on the crystal's structure and ground state.", "r²SCAN can give a metal moments that are too large, or that the real one lacks, and can choose the wrong order."], "caution": "Some of these results are doubtful; see the notes after them.", "structure": {"cell": {"a": 8.919, "b": 3.922, "c": 6.495, "beta": 99.06}, "sites": [["Mn", "4i", 0.4216, 0, 0.2736], ["Pd", "4i", 0.2831, 0, 0.8563], ["Au", "2a", 0, 0, 0], ["Au", "4i", 0.1385, 0, 0.4264]], "relaxed_in": "r²SCAN", "starting_structure": "a calculated one from the Alexandria database"}, "values": {"filled_shells": {"Mn 3d": {"electrons_per_atom": 5.4, "centre_eV": -3.46, "lower_mark_eV": -5.4, "upper_mark_eV": -1.8}, "Pd 4d": {"electrons_per_atom": 9.5, "centre_eV": -2.74, "lower_mark_eV": -5.3, "upper_mark_eV": -1.3}, "Au 5d": {"electrons_per_atom": 9.7, "centre_eV": -4.79, "lower_mark_eV": -6.3, "upper_mark_eV": -2.4}}, "states_at_the_fermi_level_per_eV_per_atom": 0.27, "mean_states_per_eV_per_atom_in_ranges_from_the_fermi_level": {"−1.5 to 0 eV": 0.56, "−0.3 to 0 eV": 0.3, "0 to 0.3 eV": 0.28, "0 to 1.5 eV": 0.43}, "shares_at_the_fermi_level_percent": {"Mn 3d": 21, "Pd 4d": 16, "Au 5d": 9, "the rest": 54}, "states_at_the_fermi_level_per_eV_per_atom_of_its_element": {"Mn 3d": 0.2, "Pd 4d": 0.15, "Au 5d": 0.056}}, "ground_state": {"method": "r²SCAN", "program": "our DFT code", "energy_above_hull_meV_per_atom": 26, "magnetic_order": "antiferromagnetic"}, "notes_on_the_results": {"notes": ["Within 1.5 eV of the Fermi level the density of states, per eV and atom and averaged over about 0.1 eV, is highest (1.14) at the lower end of that range. Within 1.5 eV of the Fermi level it is lowest (0.27) at +0.10 eV.", "The rest of the states lies in shells that aren't named, such as most elements' outer s, or in no orbital, as between the atoms. At the Fermi level it is so large that the named shells are a poor description. Most metals' empty p shells aren't projected on, so their neighbours' counts and shares take in part of that weight.", "The remaining notes are on the crystal's structure and ground state.", "The crystal's relaxation moved far from the starting structure."]}, "run_times": {"this_property": ["Our DFT code, r²SCAN single point with density of states (14 atoms, 300 k-points, 1,620-point k-mesh for the density of states, spin-polarised): 6.1 min on 16 vCPUs (Intel Xeon)."]}}